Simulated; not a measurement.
{"formula": "Pb2HoAl3O8", "space_group": "Pn-3m", "property": "Bader charges", "method": {"name": "r²SCAN, with Bader's analysis of the density", "program": "our DFT code", "known_error": "In our tests on ten compounds of lanthanides with 4f in the core, our DFT code's charge on the lanthanide was 0.03 to 0.08 e higher than VASP's, and no other element's differed by more."}, "notes": ["Sites are numbered by element in the order of the structure's list, and are given only where an element's atoms differ by 0.05 e or more.", "A Bader charge is not an oxidation state: in a salt it's usually smaller, and in an alloy it also counts how the atoms share the space.", "Our own script averages the atoms' charges, and gives any maximum of the density on a bond between two like atoms of a non-metal or metalloid to those atoms.", "The values leave out spin–orbit coupling.", "The remaining notes are on the crystal's structure and ground state.", "Ho is calculated as trivalent, with its 4f electrons held in the core, so their moment and levels are left out. Its PAW file is pslibrary's, regenerated with an added f projector that was set by agreement with VASP.", "The gap in r²SCAN is usually too narrow, but the 4f levels that are left out, above all Pr's and Tb's, can really lie inside a wide gap, and make the real one narrower still.", "With spin–orbit coupling a gap in r²SCAN is usually too narrow, so it needn't be nearer the real one than the gap without.", "The ground state's values with spin–orbit coupling are our DFT code's without it, plus the changes that VASP finds in r²SCAN, since our DFT code can't add it with our PAW files that hold 4f electrons in the core."], "caution": "The crystal's structure or ground state is in some doubt; see the notes after the results.", "values": {"mean_charges_e": {"Pb": 1.35, "Ho": 2.26, "Al": 2.57, "O": -1.58}, "charges_of_unlike_sites_e": {"O1": -1.31, "O2": -1.68}, "mean_basin_volumes_Å3": {"Pb": 24.8, "Ho": 13.5, "Al": 3.5, "O": 17.0}}, "structure": {"origin_choice": 2, "cell": {"a": 9.429}, "sites": [["Pb", "8e", 0.3841, 0.3841, 0.3841], ["Ho", "4b", 0, 0, 0], ["Al", "12f", 0.5, 0.25, 0.75], ["O", "8e", 0.1375, 0.1375, 0.1375], ["O", "24k", 0.0908, 0.0908, 0.7654]], "relaxed_in": "r²SCAN", "starting_structure": "a measured one from the Crystallography Open Database"}, "ground_state": {"method": "r²SCAN", "program": "our DFT code", "energy_above_hull_meV_per_atom": 43, "magnetic_order_without_4f_moments": "none"}, "notes_on_the_results": {"notes": ["The remaining notes are on the crystal's structure and ground state.", "The ground state's band edges weren't searched for again with spin–orbit coupling, so its gap with that may be too wide."]}, "run_times": {"this_property": ["Our DFT code, r²SCAN single point with Bader charges (56 atoms, 54 k-points): 36 s on 16 vCPUs (Intel Xeon)."]}}